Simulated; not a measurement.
{"material": "amorphous Sn₈₀Al₂₀ oxide", "nominal_atomic_percent": {"Al": 6.9, "O": 65.52, "Sn": 27.59}, "how_its_cells_were_made": "The learned potential PET-MAD-S 1.6 cooled 6 melts of about 100 atoms (starting temperature 3300 to 3600 K) at 73 to 80 K/ps, with its pressure corrected to DFT's, to 45% of their starting temperature, and then to 300 K in a few ps. VASP, in r²SCAN+rVV10 without spin, then relaxed each glass's atoms and volume at 0 K. Springs kept the hot anions from pairing. So fast a quench leaves more disorder than a real glass has, and the composition may really crystallise or unmix.", "cell": "Number 1 of 6. One cell's values scatter about the glass's.", "atoms_in_the_cell": {"Al": 6, "O": 63, "Sn": 27}, "structure": {"method": "A learned potential's quench, last relaxed in r²SCAN+rVV10 by our DFT code.", "cubic_cell_side_angstrom": 10.471, "positions_angstrom": {"Al": [[6.95, 9.16, 4.82], [4.17, 6.97, 10.07], [8.12, 8.81, 1.92], [2.61, 9.32, 1.2], [5.27, 7.49, 2.23], [10.32, 7.81, 0.87]], "O": [[9.08, 7.28, 2.04], [1.83, 4.29, 9.27], [6.87, 3.5, 10.05], [2.79, 1.31, 4.97], [7.42, 2.2, 7.51], [2.94, 2.95, 1.77], [6.8, 9.97, 8.46], [6.69, 6.4, 2.49], [1.34, 8.04, 1.8], [9.24, 9.27, 0.62], [1.29, 9.44, 10.3], [1.71, 4.69, 6.71], [4.79, 5.43, 9.1], [4.15, 2.62, 9.67], [0.42, 7.08, 7.0], [3.63, 9.35, 5.81], [2.68, 7.12, 9.0], [4.53, 3.55, 4.26], [2.79, 9.66, 3.02], [5.36, 8.64, 3.74], [7.08, 4.57, 4.48], [7.78, 2.11, 4.86], [6.51, 8.61, 1.29], [4.18, 3.8, 7.16], [0.1, 10.39, 2.59], [0.34, 9.51, 5.32], [4.29, 6.35, 6.72], [5.54, 7.77, 9.23], [1.84, 10.16, 7.72], [8.97, 1.22, 9.88], [4.24, 6.44, 3.42], [9.74, 9.24, 8.04], [10.4, 2.35, 1.46], [6.74, 4.62, 7.33], [10.04, 1.53, 7.34], [7.98, 9.8, 3.39], [4.13, 9.77, 8.88], [10.46, 7.01, 9.77], [2.02, 2.23, 7.23], [2.21, 7.31, 4.81], [0.06, 1.83, 4.76], [9.55, 4.33, 7.46], [7.85, 7.54, 4.8], [4.05, 8.36, 0.85], [1.85, 5.3, 1.61], [4.62, 1.37, 7.47], [8.3, 4.54, 1.75], [3.19, 0.47, 0.58], [5.15, 1.26, 2.93], [4.73, 6.05, 1.03], [5.96, 8.18, 6.37], [9.56, 4.85, 4.87], [5.5, 3.68, 1.88], [7.88, 1.91, 2.31], [10.25, 7.2, 4.31], [8.21, 9.87, 6.06], [6.06, 0.91, 0.26], [5.89, 0.15, 5.3], [9.89, 4.04, 9.96], [1.26, 1.8, 9.78], [2.1, 4.41, 4.26], [7.47, 6.13, 9.79], [8.22, 6.87, 7.45]], "Sn": [[3.08, 3.21, 5.62], [9.29, 8.16, 6.21], [8.13, 3.73, 6.07], [0.02, 0.44, 0.53], [6.19, 6.54, 7.78], [3.49, 4.72, 2.73], [5.71, 9.54, 10.18], [3.03, 1.02, 8.89], [3.11, 5.3, 8.03], [0.47, 3.1, 8.27], [8.46, 0.43, 7.92], [1.09, 8.39, 8.5], [5.2, 9.96, 7.11], [5.71, 3.02, 8.32], [9.14, 1.0, 3.67], [9.17, 5.77, 8.88], [4.2, 7.51, 5.14], [1.34, 3.64, 0.7], [1.1, 8.66, 3.68], [4.55, 1.91, 1.08], [4.19, 0.04, 4.18], [8.37, 5.98, 3.53], [6.57, 5.18, 0.84], [1.07, 0.73, 6.1], [8.51, 2.84, 0.62], [6.37, 2.86, 3.56], [0.9, 5.78, 5.25]]}}, "density": {"method": "The volume that VASP's r²SCAN+rVV10 gave after the learned potential's quench.", "known_error": "It was 4% from the measured density (root mean square) in 45 oxide glasses and dense films.", "g_per_cm3": 6.33}, "thermal_conductivity": {"method": "Calculated by the harmonic theory of Allen and Feldman, in r²SCAN+rVV10 without spin, by our plane-wave PAW DFT code. That relaxed the cell's atoms again at its volume, to 0.003 eV/Å, and found its force constants by perturbation theory, at 500 eV and Γ. They were interpolated to 4×4×4 wavevectors, with the long-ranged forces of the Born charges. A mode's diffusivity sums its couplings to the others by the heat flux, and we gave that sum's delta function a Gaussian's standard deviation of 1.3 meV, which is four spacings of the lower half of the modes. The modes have Bose–Einstein statistics, and the structure is frozen at every temperature. Anharmonicity, the long free paths of sound waves, any electrons' heat and a film's interfaces are left out.", "known_error": "It usually reads low, and it failed its check on films. For about 55 bulk oxide glasses at room temperature, it gave a median 0.8 of the measured value, and 0.65 to 1.1 for eight in ten. About a quarter of those were measured as diffusivities, which we multiplied by our own heat capacities. For 19 oxide and nitride films the median was 0.8 too, but that range was 0.5 to 1.6, and it predicted the changes between one laboratory's films no better than assuming none. In–Zn and In–Ga–Zn oxides read 0.45 to 0.75, and no oxide of Hf or Zr could be checked. Other temperatures are nearly unchecked, and the cold values can be much lower still, as Si₃N₄'s was at 100 K.", "at_300_k_w_per_m_k": 0.927, "along_x_y_and_z_at_300_k_w_per_m_k": [0.956, 0.893, 0.932], "by_temperature_w_per_m_k": {"100 K": 0.447, "150 K": 0.628, "200 K": 0.762, "250 K": 0.858, "300 K": 0.927, "400 K": 1.01, "500 K": 1.06, "600 K": 1.09}}, "dielectric_response": {"method": "Perturbation theory in r²SCAN+rVV10 by our DFT code, on a shifted 2×2×2 mesh, with the ions' part from the harmonic modes at Γ. One soft mode can dominate that part in a cell.", "known_error": "These weren't themselves checked against measurements. In 356 oxide cells both constants were a median 2% above those of a method in VASP, whose static constant erred by about 25% against measured oxides. That one was 1.6 to 1.8 times too high for five of nine films with much La or Zr, and only 0.4 to 0.6 of the four highest measured constants, those of Nb₂O₅, SrTa₂O₆, LaLuO₃ and a bismuth borate.", "electronic_dielectric_constant": 4.16, "static_dielectric_constant": 13.6, "mean_born_charges_e": {"Al": 3.02, "O": -2.07, "Sn": 4.16}}, "run_times": ["r²SCAN+rVV10 relaxation, perturbation theory with a field and Allen–Feldman sums in our DFT code (96 atoms): 544 s on 16 vCPUs (AMD EPYC)."]}